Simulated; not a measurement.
{"material": "Pm-3m TiIr₃(110) on Pm-3m TbMg(110)", "family": "joints between two conductors", "design": {"substrate": "TbMg", "film": "TiIr3", "fit": 1}, "method": "One abrupt interface between two stoichiometric slabs in vacuum, at 0 K, with the film strained to the substrate. Indices are on the axes of each space group's standard setting. Each crystal was relaxed beforehand in r²SCAN+rVV10 in VASP. The learned potential PET-MAD ranked its faces and endings, and with D3 chose the arrangement, and but for magnetic metals and some other magnets set the film's thinning and inner displacements and each slab's far face, which DFT holds as they are. r²SCAN+rVV10 in our DFT code (PAW, 480 eV, dipole correction) relaxed up to 6 Å on each side of the interface, and the same atoms of each slab alone, for up to three pairs of endings. The values are those of the pair with the highest work of separation less the cost of its two cuts, which is the potential's less what the bare slabs gain in DFT.", "check_against_measurements": {"summary": "The works were compared with published values for 30 pairs. The 6 pairs of solid elements, whose values rest on estimated surface energies, were 0.27 J/m² off (root mean square), but the 24 of a metal on a carbide, nitride or boride, mostly measured as liquid drops and then raised by 28% (the median by which the solid metals' calculated surface energies exceed their liquids' measured surface tensions), were 1.3 J/m² too high on average, and their differences hardly beat predicting none (1.15 against 1.26 J/m²). The work functions of 41 faces, nearly all of elements, were 0.31 eV off, and 0.11 eV too low on average. Works between other compounds, and the distance, are unchecked. About a fifth of the library was added after this comparison: most of its magnets, ordered alloys and semimetals, every crystal of over 24 atoms, and those with Pr, Nd or a noble gas.", "properties": {"work of separation": {"bar": "missed, with an error in a change of 1.18 J/m², against a bar of 0.45 and 1.44 for predicting no change", "least_change_taken_as_resolved": "1.45 J/m²"}, "contact potential": {"bar": "missed, with an error in a change of 0.41 eV, against a bar of 0.30 and 0.82 for predicting no change", "least_change_taken_as_resolved": "0.45 eV"}}}, "known_limit": "Where our DFT code holds a lanthanide's 4f shell in the core, it uses pslibrary's PAW files with an added f projector. That projector was set by agreement with VASP, so a repeat in VASP isn't wholly independent.", "warnings": ["The 4f electrons of Tb are held in the core, as for a trivalent atom, by pslibrary's PAW files with an added f projector that was set by agreement with VASP.", "Nothing tests how far the two crystals would react in time, or whether this interface could be grown. Other faces, endings or oxygen contents can give very different values."], "substrate": {"formula": "TbMg", "space_group": "Pm-3m", "lattice_lengths_A": [3.788, 3.788, 3.788], "face": "(110)", "cells_in_the_ending": 1, "outer_planes_before_relaxing": "TbMg, TbMg at 2.7 Å", "on_the_relaxed_bare_face": "each element's outermost atom lies at a depth of 0.0 Å for Mg and 0.3 Å for Tb", "bare_work_function_eV": 3.72}, "film": {"formula": "TiIr3", "space_group": "Pm-3m", "lattice_lengths_A": [3.841, 3.841, 3.841], "face": "(110)", "cells_in_the_ending": 1, "outer_planes_before_relaxing": "Ir₂, TiIr at 1.4 Å, Ir₂ at 2.7 Å", "on_the_relaxed_bare_face": "each element's outermost atom lies at a depth of 0.0 Å for Ir and 1.3 Å for Ti", "note": "The lattice lengths are the unstrained crystal's, and the bare levels the strained film's.", "bare_work_function_eV": 4.77}, "fit": "1 cell of TiIr₃(110) on 1 of TbMg(110), with [001] along [001], in 20.3 Å² and 30 atoms; the film is strained by −1.4% and −1.4% in the plane and +0.9% along its normal", "values": {"work_of_separation_J_per_m2": 4.7, "shortest_distance_across_A": 2.69, "contact_potential_eV": 1.04}, "standard_errors": {}, "definitions": {"work_of_separation_J_per_m2": "The energy to part the interface into two relaxed slabs, with the film still strained.", "shortest_distance_across_A": "The shortest distance between an atom of the substrate and one of the film.", "contact_potential_eV": "The film's work function less the substrate's, on the bare faces that join."}, "search": ["the learned potential PET-MAD, with D3's dispersion, relaxed 32 placings of 2 pairs of endings, and has a work of separation of 4.91 J/m² for this one", "TbMg ends, before relaxing and in one cell of its face, in TbMg, TbMg at 2.7 Å", "TiIr₃ ends, before relaxing and in one cell of its face, in Ir₂, TiIr at 1.4 Å, Ir₂ at 2.7 Å", "the potential has no spin, and was given Y in place of Tb"], "other_endings": ["in the same DFT with TiIr₃ ending in TiIr, Ir₂ at 1.4 Å, TiIr at 2.7 Å, which ranks 1.43 J/m² behind: contact potential +0.64 eV and work of separation 3.28 J/m², with a bare work function of 4.36 eV for TiIr₃ and Ir–Tb nearest across (its joined cell's furthest atom, of Tb, moved 0.36 Å)"], "bonding": "shortest distance across 2.69 Å (Ir–Mg, the film's atom first); contacts within 1.17 times their covalent radii and 0.7 Å of both atoms' shortest: Ir–Mg 9.9 per nm² at 2.69 Å, Ir–Tb 24.6 per nm² at 2.88–2.95 Å", "structure": {"cell_A": [[3.788, 0.0, 0.0], [0.0, 5.358, 0.0], [0.0, 0.0, 38.4]], "symbols": "Tb Mg Tb Mg Tb Mg Tb Mg Tb Mg Ti Ir Ir Ir Ti Ir Ir Ir Ti Ir Ir Ir Ti Ir Ir Ir Ti Ir Ir Ir", "substrate_atoms": 10, "positions_from_the_learned_potential_A": [[3.79, 5.35, 6.77], [1.89, 2.67, 6.61], [3.78, 2.68, 9.28], [1.89, 5.36, 9.37], [0.0, 0.0, 12.0], [1.89, 2.68, 12.0], [0.0, 2.67, 14.57], [1.9, 5.35, 14.91], [0.01, 0.03, 17.97], [1.9, 2.71, 17.24], [0.02, 2.7, 31.72], [0.02, 0.02, 31.79], [1.91, 1.35, 30.56], [1.92, 4.04, 30.56], [0.02, 0.02, 29.15], [0.02, 2.7, 29.18], [1.91, 4.03, 27.79], [1.91, 1.36, 27.79], [0.02, 2.7, 26.42], [0.02, 0.02, 26.42], [1.91, 1.36, 25.05], [1.91, 4.04, 25.06], [0.02, 0.02, 23.67], [0.02, 2.7, 23.69], [1.92, 4.05, 22.33], [1.91, 1.35, 22.33], [0.02, 2.7, 20.98], [0.02, 0.02, 20.93], [1.91, 1.43, 19.59], [1.91, 3.98, 19.59]], "relaxed_positions_A": [[3.79, 5.35, 6.77], [1.89, 2.67, 6.61], [3.78, 2.68, 9.28], [1.89, 5.36, 9.37], [0.0, 0.0, 12.0], [1.89, 2.68, 12.0], [0.0, 2.68, 14.55], [1.9, 5.35, 14.94], [0.02, 0.03, 17.97], [1.9, 2.7, 17.26], [0.02, 2.7, 31.75], [0.02, 0.02, 31.82], [1.91, 1.36, 30.59], [1.91, 4.05, 30.59], [0.02, 0.03, 29.17], [0.02, 2.7, 29.2], [1.91, 4.04, 27.81], [1.91, 1.37, 27.81], [0.02, 2.7, 26.45], [0.02, 0.02, 26.45], [1.91, 1.36, 25.08], [1.91, 4.04, 25.08], [0.02, 0.02, 23.72], [0.02, 2.7, 23.72], [1.91, 4.05, 22.36], [1.91, 1.36, 22.36], [0.02, 2.7, 21.04], [0.02, 0.02, 20.92], [1.91, 1.43, 19.63], [1.91, 3.97, 19.62]], "largest_force_eV_per_A": 0.024}, "run_times": ["structure search with the learned potential PET-MAD and D3 (30 atoms): 97 s on 16 vCPUs (AMD EPYC).", "r²SCAN+rVV10 relaxation of a slab in our DFT code, 5 runs (10 to 30 atoms): 26 to 109 s each on 16 vCPUs (AMD EPYC, Intel Xeon).", "r²SCAN+rVV10 single point of a slab in our DFT code, 5 runs (10 to 30 atoms): 9 to 51 s each on 16 vCPUs (AMD EPYC, Intel Xeon)."]}